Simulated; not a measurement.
{"formula": "C6H6N10O10", "space_group": "P2_1/c", "property": "electric field gradients and quadrupole couplings", "method": {"name": "r²SCAN+rVV10", "program": "dft", "known_error": "In our tests on 74 crystals, 83 quadrupole couplings of various elements lay typically 10% from the measured ones, and within 25% four times in five, though small ones can be far off."}, "notes": ["The gradients are for atoms at rest. Vzz is the tensor's principal value of largest size. A coupling is the size of eQVzz/h, for the isotope's tabulated quadrupole moment Q (Stone, IAEA, INDC(NDS)-0833, 2021). A site's number counts its element's sites in the structure's order.", "Our tests had no ²H, and no ¹⁴N in a molecule. Where water or a CH₃, NH₃ or NH₄ group turns, a measured coupling is an average, and can be far smaller."], "caution": "The crystal's structure or ground state is in some doubt; see the notes after the results.", "values": {"sites": {"C1": {"Vzz_1e21_V_per_m2": -1.56, "asymmetry": 0.37}, "C2": {"Vzz_1e21_V_per_m2": 2.18, "asymmetry": 0.5}, "C3": {"Vzz_1e21_V_per_m2": 1.51, "asymmetry": 0.33}, "H1": {"Vzz_1e21_V_per_m2": 1.74, "asymmetry": 0.26, "isotope": "2H", "quadrupole_coupling_size_MHz": 0.12, "highest_NQR_line_MHz": 0.098}, "H2": {"Vzz_1e21_V_per_m2": 4.22, "asymmetry": 0.11, "isotope": "2H", "quadrupole_coupling_size_MHz": 0.292, "highest_NQR_line_MHz": 0.227}, "H3": {"Vzz_1e21_V_per_m2": 3.49, "asymmetry": 0.14, "isotope": "2H", "quadrupole_coupling_size_MHz": 0.241, "highest_NQR_line_MHz": 0.189}, "O1": {"Vzz_1e21_V_per_m2": -22.3, "asymmetry": 0.63, "isotope": "17O", "quadrupole_coupling_size_MHz": 13.8, "highest_NQR_line_MHz": 3.89}, "O2": {"Vzz_1e21_V_per_m2": -22.6, "asymmetry": 0.65, "isotope": "17O", "quadrupole_coupling_size_MHz": 14.0, "highest_NQR_line_MHz": 3.92}, "O3": {"Vzz_1e21_V_per_m2": -22.5, "asymmetry": 0.67, "isotope": "17O", "quadrupole_coupling_size_MHz": 13.9, "highest_NQR_line_MHz": 3.89}, "O4": {"Vzz_1e21_V_per_m2": -14.7, "asymmetry": 0.73, "isotope": "17O", "quadrupole_coupling_size_MHz": 9.07, "highest_NQR_line_MHz": 2.51}, "O5": {"Vzz_1e21_V_per_m2": -22.3, "asymmetry": 0.62, "isotope": "17O", "quadrupole_coupling_size_MHz": 13.8, "highest_NQR_line_MHz": 3.9}, "N1": {"Vzz_1e21_V_per_m2": -11.1, "asymmetry": 0.2, "Vzz_axis": "at 58° to its shortest bond (to N)", "isotope": "14N", "quadrupole_coupling_size_MHz": 5.47, "highest_NQR_line_MHz": 4.37}, "N2": {"Vzz_1e21_V_per_m2": -1.27, "asymmetry": 0.68, "Vzz_axis": "at 61° to its shortest bond (to O)", "isotope": "14N", "quadrupole_coupling_size_MHz": 0.628, "highest_NQR_line_MHz": 0.577}, "N3": {"Vzz_1e21_V_per_m2": 5.83, "asymmetry": 0.33, "Vzz_axis": "at 79° to the line to its nearest atom, an H", "isotope": "14N", "quadrupole_coupling_size_MHz": 2.88, "highest_NQR_line_MHz": 2.4}, "N4": {"Vzz_1e21_V_per_m2": -8.83, "asymmetry": 0.46, "Vzz_axis": "at 67° to its shortest bond (to N)", "isotope": "14N", "quadrupole_coupling_size_MHz": 4.37, "highest_NQR_line_MHz": 3.78}, "N5": {"Vzz_1e21_V_per_m2": -1.32, "asymmetry": 0.47, "Vzz_axis": "at 63° to its shortest bond (to O)", "isotope": "14N", "quadrupole_coupling_size_MHz": 0.651, "highest_NQR_line_MHz": 0.565}}}, "structure": {"cell": {"a": 9.129, "b": 5.714, "c": 13.012, "beta": 98.43}, "sites": [["C", "4e", 0.1217, 0.2056, 0.0587], ["C", "4e", 0.1434, 0.0987, 0.6233], ["C", "4e", 0.294, 0.0473, 0.6283], ["H", "4e", 0.2852, 0.0077, 0.9883], ["H", "4e", 0.2733, 0.7049, 0.8872], ["H", "4e", 0.4404, 0.7367, 0.9331], ["O", "4e", 0.0732, 0.5546, 0.2694], ["O", "4e", 0.0907, 0.0287, 0.3689], ["O", "4e", 0.2985, 0.6867, 0.7007], ["O", "4e", 0.3392, 0.7246, 0.4435], ["O", "4e", 0.5072, 0.662, 0.171], ["N", "4e", 0.0084, 0.5901, 0.4729], ["N", "4e", 0.0347, -0.0036, 0.6783], ["N", "4e", 0.2559, 0.1535, 0.032], ["N", "4e", 0.3596, 0.198, 0.5721], ["N", "4e", 0.3736, 0.6562, 0.1706]], "relaxed_in": "r²SCAN+rVV10", "starting_structure": "a measured one from the Crystallography Open Database"}, "ground_state": {"method": "r²SCAN+rVV10", "program": "dft", "energy_above_hull_meV_per_atom": 642, "magnetic_order": "none"}, "notes_on_the_results": {"notes": ["By Löwdin's projections, N1's p orbital along the axis of Vzz holds 1.55 electrons, and the two across it 1.05 each on average; N3's p orbital along the axis of Vzz holds 1.07 electrons, and the two across it 1.37 each on average; N4's p orbital along the axis of Vzz holds 1.50 electrons, and the two across it 1.09 each on average. These counts move charge from anions to cations, so they compare only between sites with like neighbours, and to about 0.03 electron. In our tests such counts followed large changes of a gradient, but not always those of about 10%.", "The remaining notes are on the crystal's structure and ground state.", "Its volume ends 8% smaller than in the measured structure from which it began. The calculation leaves out thermal and zero-point expansion.", "In our tests on crystals of molecules, so narrow a gap in r²SCAN+rVV10 was typically 25 to 40% narrower than HSE06's, which may itself be too narrow."]}, "run_times": {"this_property": ["r²SCAN+rVV10 single point with electric field gradients (64 atoms, 60 k-points): 15 s on 16 vCPUs (AMD EPYC).", "r²SCAN+rVV10 single point (64 atoms, 60 k-points): 43 s on 16 vCPUs (Intel Xeon).", "Together these used 15 vCPU-minutes."]}}